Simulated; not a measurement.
{"formula": "BaNbVO6", "space_group": "P3", "property": "band gap", "method": {"name": "HSE06, without phonons or spin–orbit coupling, but for the values that name the coupling", "program": "dft"}, "notes": ["HSE06's band edges were sought on its k-mesh, at points where the ground state's bands lie at or near their edges, and where its own levels pointed to a narrower gap. So a place that symmetry doesn't fix is usually taken from those bands, and is only rough.", "Coordinates of k are in the reciprocal axes of the conventional cell."], "values": {"band_gap_eV": 4.22, "gap_type": "indirect", "valence_top_at": "Γ", "conduction_bottom_at": "near k = (0.65, −0.32, 0.13)", "least_direct_gap_eV": 4.31, "least_direct_gap_at": "Γ", "band_gap_with_spin_orbit_eV": 4.21}, "structure": {"cell": {"a": 5.203, "c": 5.691}, "sites": [["Ba", "1a", 0, 0, 0], ["Nb", "1b", "1/3", "2/3", 0.4543], ["V", "1c", "2/3", "1/3", 0.5493], ["O", "3d", 0.3961, 0.0156, 0.3083], ["O", "3d", 0.4084, 0.397, 0.6957]], "relaxed_in": "r²SCAN", "starting_structure": "a calculated one from the Alexandria database"}, "ground_state": {"method": "r²SCAN", "program": "dft", "energy_above_hull_meV_per_atom": 58, "band_gap_eV": 3.04, "magnetic_order": "none"}, "notes_on_the_results": {"notes": ["The gap with spin–orbit coupling is HSE06's, less the 0.01 eV that the coupling takes from the gap in r²SCAN on this structure."], "on_the_method": {"known_error": "In our tests on 35 oxides of early transition metals to which it gave over 4 eV, HSE06's gap was always wider than the measured one, mostly an edge of absorption, by 1.0 eV on average."}}, "run_times": {"this_property": ["HSE06 single point with band energies (9 atoms, 4×4×4 k-mesh, bands at 4 k-points): 17 s on 16 vCPUs (AMD EPYC).", "r²SCAN+SOC single point with band energies (9 atoms, 81 k-points, with a search for the band edges over many further k-points): 20 s on 16 vCPUs (AMD EPYC).", "Together these used 9.9 vCPU-minutes.", "Of these, the runs added for a study of the band edges with spin–orbit coupling (methods run: r²SCAN+SOC) used 5.3 vCPU-minutes.", "A calculation may also rest on runs that weren't added for it."]}}